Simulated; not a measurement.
{"formula": "LaCm3(PO4)4", "space_group": "Cm", "property": "electric field gradients and quadrupole couplings", "method": {"name": "r²SCAN", "program": "dft", "known_error": "In our tests on 74 crystals, none a known magnet or with a U, 83 quadrupole couplings lay typically 10% from the measured ones, but small ones can be far off, and in four salts with nearly degenerate d orbitals Fe's Mössbauer splittings were mostly 1.6 to 3 times too large."}, "notes": ["The gradients are for atoms at rest. Vzz is the tensor's principal value of largest size. A coupling is the size of eQVzz/h, for the isotope's tabulated quadrupole moment Q (Stone, IAEA, INDC(NDS)-0833, 2021). A site's number counts its element's sites in the structure's order.", "Spin–orbit coupling is left out, which can move the gradients at and beside Cm. In our tests it moved some heavy elements' by next to nothing, and Bi's in Bi₂Se₃ by over half.", "The gradients are those of the magnetic state, whose order, uneven filling of the orbitals or slight distortion can give a site a gradient or an asymmetry that the structure's symmetry forbids. Where it makes a site's atoms differ, the largest is given. An NQR line leaves out the hyperfine field of that order, which would split it.", "The remaining notes are on the crystal's structure and ground state.", "Nearly all the compounds of Cm from which the hull is built are copies of like elements' compounds, so a missing competing phase is likelier than usual.", "The gap in r²SCAN is typically 20 to 30% too narrow, by our tests.", "With spin–orbit coupling a gap in r²SCAN is usually too narrow, so it needn't be nearer the real one than the gap without.", "r²SCAN can choose the wrong magnetic order, or give one to a crystal that really has none."], "caution": "The crystal's structure or ground state is in some doubt; see the notes after the results.", "values": {"sites": {"La": {"Vzz_1e21_V_per_m2": -7.26, "asymmetry": 0.33, "Vzz_axis": "at 76° to its shortest bond (to O)", "isotope": "139La", "quadrupole_coupling_size_MHz": 36.2, "highest_NQR_line_MHz": 7.67}, "Cm1": {"Vzz_1e21_V_per_m2": null}, "Cm2": {"Vzz_1e21_V_per_m2": null}, "Cm3": {"Vzz_1e21_V_per_m2": null}, "P1": {"Vzz_1e21_V_per_m2": -0.67, "asymmetry": 0.3}, "P2": {"Vzz_1e21_V_per_m2": -1.11, "asymmetry": 0.0}, "P3": {"Vzz_1e21_V_per_m2": -0.7, "asymmetry": 0.3}, "P4": {"Vzz_1e21_V_per_m2": -0.92, "asymmetry": 0.01}, "O1": {"Vzz_1e21_V_per_m2": 8.65, "asymmetry": 0.13, "isotope": "17O", "quadrupole_coupling_size_MHz": 5.35, "highest_NQR_line_MHz": 1.6}, "O2": {"Vzz_1e21_V_per_m2": 9.04, "asymmetry": 0.17, "isotope": "17O", "quadrupole_coupling_size_MHz": 5.59, "highest_NQR_line_MHz": 1.67}, "O3": {"Vzz_1e21_V_per_m2": 8.97, "asymmetry": 0.12, "isotope": "17O", "quadrupole_coupling_size_MHz": 5.56, "highest_NQR_line_MHz": 1.66}, "O4": {"Vzz_1e21_V_per_m2": 9.05, "asymmetry": 0.16, "isotope": "17O", "quadrupole_coupling_size_MHz": 5.6, "highest_NQR_line_MHz": 1.67}, "O5": {"Vzz_1e21_V_per_m2": 9.04, "asymmetry": 0.14, "isotope": "17O", "quadrupole_coupling_size_MHz": 5.59, "highest_NQR_line_MHz": 1.67}, "O6": {"Vzz_1e21_V_per_m2": 9.19, "asymmetry": 0.07, "isotope": "17O", "quadrupole_coupling_size_MHz": 5.69, "highest_NQR_line_MHz": 1.71}, "O7": {"Vzz_1e21_V_per_m2": 8.71, "asymmetry": 0.15, "isotope": "17O", "quadrupole_coupling_size_MHz": 5.39, "highest_NQR_line_MHz": 1.61}, "O8": {"Vzz_1e21_V_per_m2": 9.18, "asymmetry": 0.08, "isotope": "17O", "quadrupole_coupling_size_MHz": 5.68, "highest_NQR_line_MHz": 1.7}, "O9": {"Vzz_1e21_V_per_m2": 9.06, "asymmetry": 0.17, "isotope": "17O", "quadrupole_coupling_size_MHz": 5.61, "highest_NQR_line_MHz": 1.67}, "O10": {"Vzz_1e21_V_per_m2": 9.18, "asymmetry": 0.07, "isotope": "17O", "quadrupole_coupling_size_MHz": 5.68, "highest_NQR_line_MHz": 1.7}, "O11": {"Vzz_1e21_V_per_m2": 9.06, "asymmetry": 0.15, "isotope": "17O", "quadrupole_coupling_size_MHz": 5.61, "highest_NQR_line_MHz": 1.68}, "O12": {"Vzz_1e21_V_per_m2": 8.63, "asymmetry": 0.12, "isotope": "17O", "quadrupole_coupling_size_MHz": 5.34, "highest_NQR_line_MHz": 1.6}}}, "structure": {"cell": {"a": 9.462, "b": 7.115, "c": 9.461, "beta": 97.54}, "sites": [["La", "2a", -0.0003, 0, 0.0006], ["Cm", "2a", 0.1243, 0, 0.6247], ["Cm", "2a", 0.4995, 0, 0.501], ["Cm", "2a", 0.6249, 0, 0.1268], ["P", "2a", 0.252, 0, 0.2526], ["P", "2a", 0.376, 0, 0.8733], ["P", "2a", 0.7472, 0, 0.7489], ["P", "2a", 0.8731, 0, 0.3782], ["O", "2a", 0.2144, 0, 0.8817], ["O", "2a", 0.2421, 0, 0.4143], ["O", "2a", 0.3846, 0, 0.7116], ["O", "2a", 0.414, 0, 0.2431], ["O", "2a", 0.7113, 0, 0.3867], ["O", "2a", 0.7368, 0, 0.9106], ["O", "2a", 0.8816, 0, 0.2164], ["O", "2a", 0.9085, 0, 0.7381], ["O", "4b", 0.1709, 0.3286, 0.6729], ["O", "4b", 0.1769, 0.1722, 0.1771], ["O", "4b", 0.4503, 0.3291, 0.4538], ["O", "4b", 0.4521, 0.1696, 0.951]], "relaxed_in": "r²SCAN", "starting_structure": "a guess, made by putting other elements into another crystal's structure, with its cell estimated from like compounds, by learned potentials and a fit to DFT's volumes"}, "ground_state": {"method": "r²SCAN", "program": "dft", "energy_above_hull_meV_per_atom": 20, "magnetic_order": "ferrimagnetic", "kind_of_order_is_decided_in_this_method": false}, "notes_on_the_results": {"notes": ["In 10²¹ V/m², Vzz comes out as −20.5 (asymmetry 0.20) at Cm1, −20.2 (asymmetry 0.33) at Cm2 and −21.8 (asymmetry 0.18) at Cm3. That isn't given as a value, since the f shell may be partly filled, and this calculation can't be relied on for which of its orbitals are filled.", "The remaining notes are on the crystal's structure and ground state.", "The magnetic order is undecided, since the lowest states are too close to rank with confidence."]}, "run_times": {"this_property": ["r²SCAN single point with electric field gradients (24 atoms, 128 k-points, spin-polarised): 95 s on 16 vCPUs (Intel Xeon)."]}}